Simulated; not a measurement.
{"formula": "La2CuSbS6", "space_group": "P2_1/c", "property": "surface energy and work function", "of": {"face": "(0 0 1)", "terminations": ["La2S2, with 2 S at 1.87 Å beneath it as cut", "2 S, with CuSb at 0.47 Å beneath it as cut"]}, "method": {"name": "r²SCAN on a slab", "program": "dft", "known_error": "In our r²SCAN tests, work functions were 0.2 eV too low on average and up to 0.7 (37 faces of 16 crystals), and five elements' mean surface energies within 21% of measurement; compounds' are untested."}, "notes": ["The surface stress is rough: in our test on one face of a metal, it went from 0.8 to 1.9 N/m with the mesh and the thickness.", "The cut breaks 12.7 La–S (2.94 to 3.24 Å), 2.1 Cu–S (2.38 Å) and 2.1 Sb–S (2.52 Å) bonds per nm², for the two new faces together.", "The slab's two sides differ, so its energy and stress are their means, and any pair of numbers is in the order of the terminations.", "The slab is bare and stoichiometric. A learned potential (PET-OMat) chose its cut and starting positions, from which r²SCAN relaxed it, with its middle held. A reconstruction may have been missed, and no other thickness was tried.", "The values leave out spin–orbit coupling.", "The remaining notes are on the crystal's structure and ground state.", "r²SCAN puts Cu's and Ag's filled d levels too high, so such a compound's gap is typically 0.6 to 1.1 eV too narrow, and can close."], "caution": "Some of these results are doubtful; see the notes after them.", "values": {"mean_surface_energy_J_per_m2": 0.55, "work_function_eV": [3.93, 5.47], "mean_tensile_surface_stress_averaged_over_directions_N_per_m": 0.0, "outer_atoms_move_out_from_slab_middle_A": [{"S": {"least": 0.27, "greatest": 0.66}, "La": -0.29}, {"S": 0.0}]}, "structure": {"cell": {"a": 6.542, "b": 7.243, "c": 11.32, "beta": 124.36}, "sites": [["La", "4e", 0.2125, 0.1018, 0.7492], ["Cu", "2a", 0, 0, 0], ["Sb", "2d", 0.5, 0, 0.5], ["S", "4e", 0.1289, 0.1841, 0.4486], ["S", "4e", 0.266, 0.6886, 0.4513], ["S", "4e", 0.3517, 0.0208, 0.241]], "relaxed_in": "r²SCAN", "starting_structure": "a calculated one from the Alexandria database", "slab": {"atoms": 40, "thickness_A": 18.7, "surface_cell": {"a": 6.54, "b": 7.24, "gamma": 90.0}}}, "ground_state": {"method": "r²SCAN", "program": "dft", "energy_above_hull_meV_per_atom": 74, "magnetic_order": "none"}, "notes_on_the_results": {"notes": ["Relaxing forms new S–S bonds of 2.04 Å.", "It moves S atoms by up to 1.4 Å, so the values are of a face that has rearranged, and may no longer end as it was cut.", "Another cut of this face gives 0.52 J/m², as the mean of its two sides."]}, "run_times": {"this_property": ["The learned potential PET-OMat, first guess at the structure, which DFT may not use (20 atoms): 14 s on 4 vCPUs (AMD EPYC).", "The learned potential PET-OMat, screening and relaxations of candidate slabs, 3 runs (at most 112 atoms): from 1.8 min (1 face) to 6.7 min (15 faces) on 16 vCPUs (Intel Xeon), summing to 10 min.", "r²SCAN relaxation in a fixed cell, 5 runs (cell with vacuum): from 2.1 min (40 atoms, 30 k-points, 6 steps) to 4.8 min (60 atoms, 16 k-points, 7 steps) on 16 vCPUs (Intel Xeon), summing to 18 min.", "r²SCAN single point, 8 runs: from 40 s (20 atoms, 486 k-points) to 3.5 min (40 atoms, 72 k-points, cell with vacuum) on 16 vCPUs (Intel Xeon), summing to 17 min.", "r²SCAN single point with band energies, 2 runs (cell with vacuum): 1.8 min (40 atoms, 54 k-points, bands at 17 k-points) and 4.7 min (60 atoms, 36 k-points, bands at 14 k-points) on 16 vCPUs (Intel Xeon).", "Together these used 14 vCPU-hours.", "These runs were for 5 cuts of its faces together."]}}